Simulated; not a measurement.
{"formula": "Ba3Se2S", "space_group": "P-3m1", "property": "phonon spectrum", "method": {"name": "harmonic phonons by finite displacements in r²SCAN+rVV10", "program": "The DFT code for the forces and phonopy 4.13 for the interpolation, with our own scripts for the force constants and sums", "known_error": "In our tests of r²SCAN on insulators without moments, the highest optical frequency at Γ, without any longitudinal shift, was typically 1.3% from the measured one (91 crystals) and the entropy at 298 K 1.2% (62), with nine in ten within about 6 and 4%, but one soft polar mode was 30% too low."}, "notes": ["The force constants are from frozen waves at 4 distinct wavevectors, on a superlattice that is at least 9 Å across.", "The LO–TO splitting is from Born charges and ε∞ found by perturbation theory with r²SCAN.", "The optical frequencies at Γ are without the shift of the longitudinal modes.", "On a superlattice under 10 Å across the displacements may be off by 5% or more, since it has few of the long waves on which they rest.", "The sums over the modes are given whether or not the crystal survives to each temperature, and leave out anharmonicity and thermal expansion.", "An instability between the calculated wavevectors could be missed, as could a weak one to a uniform strain.", "The Debye temperature is that of a Debye spectrum with the same mean frequency, and can lie far from the usual one, which rests on the sound waves.", "The dispersion's lines are in the reciprocal axes of the conventional cell, and run from Γ up to the wave that doubles the primitive cell. A point with * is interpolated, which is least sure for the lowest branches, and can make a real mode imaginary. At ζ = 0 the longitudinal modes have their shift for that direction. On a superlattice under 10 Å across, a low mode with * can be off by half or more, as one was in our test of HfVGe.", "The remaining notes are on the crystal's structure and ground state.", "The gap in r²SCAN+rVV10 is typically 20 to 30% too narrow, by our tests."], "values": {"has_imaginary_modes": false, "highest_frequency_cm-1": 235, "optical_frequencies_at_gamma_cm-1": [63, 63, 66, 66, 98, 103, 111, 111, 113, 113, 122, 157, 157, 162, 211], "highest_longitudinal_frequency_at_gamma_cm-1": 235, "frequencies_at_zone_boundary_cm-1": {"A": [36, 36, 38, 38, 51, 56, 75, 75, 110, 110, 113, 113, 130, 152, 157, 157, 175, 235], "M": [56, 56, 69, 74, 77, 81, 94, 106, 112, 113, 117, 123, 124, 125, 140, 160, 164, 200], "L": [59, 66, 70, 75, 75, 75, 92, 98, 112, 116, 116, 124, 128, 131, 133, 160, 164, 200]}, "dispersion_cm-1": {"(ζ, 0, 0)": {"ζ = 0": [0, 0, 0, 63, 63, 66, 66, 98, 103, 111, 111, 113, 122, 134, 157, 162, 211, 213], "ζ = 1/8*": [26, 27, 41, 62, 64, 69, 69, 99, 104, 109, 114, 115, 121, 136, 156, 157, 202, 212], "ζ = 1/4*": [48, 49, 60, 68, 69, 72, 77, 102, 108, 109, 117, 119, 122, 133, 147, 158, 184, 209], "ζ = 3/8*": [56, 60, 64, 69, 74, 77, 99, 103, 110, 113, 117, 118, 122, 126, 143, 159, 169, 204], "ζ = 1/2": [56, 56, 69, 74, 77, 81, 94, 106, 112, 113, 117, 123, 124, 125, 140, 160, 164, 200]}, "(ζ, ζ, 0)": {"ζ = 0": [0, 0, 0, 63, 63, 66, 66, 98, 103, 111, 111, 113, 122, 134, 157, 162, 211, 213], "ζ = 1/6*": [52, 59, 66, 66, 71, 74, 85, 98, 104, 111, 117, 121, 126, 129, 144, 160, 179, 206], "ζ = 1/4*": [66, 67, 69, 73, 82, 85, 93, 99, 107, 113, 115, 121, 124, 128, 134, 164, 171, 193], "ζ = 1/3*": [68, 68, 70, 83, 83, 83, 104, 105, 105, 113, 113, 121, 122, 127, 127, 165, 179, 179], "ζ = 1/2": [56, 56, 69, 74, 77, 81, 94, 106, 112, 113, 117, 123, 124, 125, 140, 160, 164, 200]}, "(0, 0, ζ)": {"ζ = 0": [0, 0, 0, 63, 63, 66, 66, 98, 105, 111, 111, 113, 113, 157, 157, 162, 172, 235], "ζ = 1/8*": [10, 10, 14, 59, 59, 69, 69, 90, 111, 111, 112, 113, 113, 157, 157, 160, 173, 235], "ζ = 1/4*": [19, 19, 27, 53, 53, 73, 73, 79, 110, 110, 113, 113, 121, 157, 157, 157, 174, 235], "ζ = 3/8*": [28, 28, 40, 45, 45, 67, 75, 75, 110, 110, 113, 113, 128, 154, 157, 157, 175, 235], "ζ = 1/2": [36, 36, 38, 38, 51, 56, 75, 75, 110, 110, 113, 113, 130, 152, 157, 157, 175, 235]}}, "density_of_states": {"bin_width_cm-1": 20, "percent_of_modes": [0, 1, 7, 23, 11, 20, 18, 6, 7, 4, 3, 0]}, "mean_frequency_cm-1": 110, "mean_frequency_by_element_cm-1": {"Ba": 88, "Se": 111, "S": 171}, "debye_temperature_of_the_mean_frequency_K": 210, "widest_gap_cm-1": 0, "zero_point_energy_meV_per_atom": 20.4, "vibrational_free_energy_meV_per_atom": {"50 K": 19, "100 K": 13, "200 K": -15, "298 K": -54, "600 K": -218, "1000 K": -497}, "vibrational_entropy_J_per_K_mol_atoms": {"50 K": 6.7, "100 K": 18.1, "200 K": 33.5, "298 K": 43.0, "600 K": 60.2, "1000 K": 72.9}, "isochoric_heat_capacity_J_per_K_mol_atoms": {"50 K": 12.3, "100 K": 20.1, "200 K": 23.5, "298 K": 24.3, "600 K": 24.8, "1000 K": 24.9}, "isochoric_specific_heat_at_298_K_J_per_g_K": 0.242, "mean_on_site_force_constant_N_per_m": {"Ba": 70, "Se": 61, "S": 57}, "rms_displacement_along_one_axis_at_298_K_Å": {"Ba": 0.099, "Se": 0.103, "S": 0.105}, "rms_displacement_along_one_axis_at_0_K_Å": {"Ba": 0.04, "Se": 0.046, "S": 0.058}, "rms_displacement_by_axis_at_298_K_Å": {"Ba": {"c": 0.101, "perpendicular to c": 0.099}, "Se": {"c": 0.104, "perpendicular to c": 0.103}, "S": {"c": 0.107, "perpendicular to c": 0.104}}}, "structure": {"cell": {"a": 4.621, "c": 11.323}, "sites": [["Ba", "1a", 0, 0, 0], ["Ba", "2d", "1/3", "2/3", 0.3405], ["Se", "2d", "1/3", "2/3", 0.8298], ["S", "1b", 0, 0, 0.5]], "relaxed_in": "r²SCAN+rVV10", "starting_structure": "a calculated one from the Open Quantum Materials Database"}, "ground_state": {"method": "r²SCAN+rVV10", "program": "dft", "energy_above_hull_meV_per_atom": 4, "magnetic_order": "none"}, "notes_on_the_results": {"notes": ["The zone's boundary is listed only where a wave doubles the cell. The softest mode there has 68% of its kinetic energy on Ba and 32% on Se, and moves the atoms mostly perpendicular to c. Ba moves furthest.", "The spectrum has no gap wider than 6 cm⁻¹."]}, "run_times": {"this_property": ["r²SCAN+rVV10 single point (6 atoms, 192 k-points): 13 s on 4 vCPUs (AMD EPYC).", "r²SCAN+rVV10 single point, 25 runs: from 8 s (6 atoms, 192 k-points) to 18 s (12 atoms, 96 k-points) on 16 vCPUs (AMD EPYC), summing to 5.6 min.", "r²SCAN DFPT permittivity and Born charges with their ground state (6 atoms, 72 k-points, further k-points of its own for the field's response): 31 s on 4 vCPUs (AMD EPYC).", "phonopy, phonon spectrum and thermal properties from given force constants (6 atoms): 1 s on 4 vCPUs (AMD EPYC).", "phonopy, phonon density of states from given force constants (6 atoms): 2 s on 4 vCPUs (AMD EPYC).", "phonopy, phonon dispersion from given force constants (6 atoms): 1 s on 4 vCPUs (AMD EPYC).", "Together these used 93 vCPU-minutes."]}}